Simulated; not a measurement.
{"formula": "ScOsGe", "space_group": "P-62m", "property": "phonon-limited electrical resistivity", "method": {"name": "Harmonic phonons and their coupling to the electrons by linear response in r²SCAN, without spin–orbit coupling, and then the Boltzmann equation, whose result our own script scales to the converged plasma energy", "program": "dft", "known_error": "In our tests it gave 0.35 to 1.6 times the measured resistivities of 37 compounds, and typically 0.85 times."}, "notes": ["The mesh of phonons stands for a supercell 14 Å wide. The electrons' smearing of 0.4 eV, with which the phonons were calculated, can hide a weak charge-density wave. For the sums over the Fermi surface, the phonons and their coupling were interpolated onto a much denser mesh.", "The resistivity that is given without an axis is the inverse of the conductivity's mean over directions, the mean free path is a mean too, and the plasma energy a root mean square.", "Spin–orbit coupling is left out, which may matter with Os.", "In our tests on 20 superconductors, λ in r²SCAN was typically 1.5 times the value inferred from experiment."], "caution": "Some of these results are doubtful; see the notes after them.", "structure": {"cell": {"a": 6.966, "c": 3.44}, "sites": [["Sc", "3f", 0.4011, 0, 0], ["Os", "3g", 0.7449, 0, 0.5], ["Ge", "1a", 0, 0, 0], ["Ge", "2d", "1/3", "2/3", 0.5]], "relaxed_in": "r²SCAN", "starting_structure": "a calculated one from the Materials Project"}, "values": {"resistivity_300K_microohm_cm": 92, "resistivity_by_axis_300K_microohm_cm": {"a": 600, "c": 34}, "resistivity_rise_300K_percent_per_K": 0.36, "resistivity_77K_microohm_cm": 14, "resistivity_of_8nm_wire_along_best_of_three_axes_300K_microohm_cm": 41, "current_weighted_mean_free_path_300K_nm": 4.2, "drude_lifetime_300K_fs": 8.1, "electronic_thermal_conductivity_by_wiedemann_franz_300K_W_per_m_K": 7.9, "plasma_energy_eV": 2.5, "plasma_energy_by_axis_eV": {"a": 0.9, "c": 4.2}, "root_mean_square_fermi_speed_1e6_m_per_s": 0.43, "states_of_both_spins_at_fermi_level_per_eV_per_atom": 0.22, "electron_phonon_coupling_lambda": 0.35, "transport_electron_phonon_coupling": 0.55, "phonon_energy_below_which_half_of_the_transport_coupling_lies_meV": 15, "phonon_energy_below_which_half_of_the_resistivity_at_77K_lies_meV": 13}, "ground_state": {"method": "r²SCAN", "program": "dft", "energy_above_hull_meV_per_atom": 0, "magnetic_order": "none"}, "notes_on_the_results": {"notes": ["The density of states is averaged over much less than 0.1 eV, and a mean over that range differs from it.", "In μΩ cm, the resistivity is 1207 times the transport coupling, λ_tr, over the square of the plasma energy in eV, times 0.95 for how fully 300 K excites the phonons, and times 0.94 for the rest: the current favours the states that scatter least, and the bands change within kT of the Fermi level. The rise with temperature and the value at 77 K are by Ziman's formula, which at 77 K lay 10 to 80% above the full Boltzmann equation in our tests.", "The wire is a square one along c, the best of three directions at right angles, whose walls scatter every electron diffusely. Wires in other directions may differ: in our two tests on cubic metals, they gave up to 7% more in NiAl, and about twice as much in ReO₃.", "The mean free path isn't scaled to the converged plasma energy, and its convergence with the mesh for the Fermi surface wasn't checked. With an eighth of the points on the mesh for the Fermi surface, the resistivity comes out 4% lower, and changes by up to 4% along single directions, and the wire's differs by 4%. The density of states on the mesh for the Fermi surface is 3% above the converged one, so λ is probably about as much too high. The figure that is given for the states at the Fermi level is the converged one, and not the mesh's. The phonons' own mesh wasn't refined."]}, "run_times": {"this_property": ["r²SCAN single point, 2 runs (9 atoms): 8 s (112 k-points) and 18 s (686 k-points) on 4 vCPUs (AMD EPYC).", "r²SCAN relaxation (9 atoms, 297 k-points, 5 steps): 23 s on 4 vCPUs (AMD EPYC).", "r²SCAN DFPT electron–phonon coupling with its ground state, Boltzmann resistivity and Eliashberg equations (9 atoms, 128 k-points, 16-point q-mesh, 3,456-point fine k- and q-mesh): 7.0 min on 60 vCPUs (Intel Xeon).", "Together these used 7.1 vCPU-hours."]}}